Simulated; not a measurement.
{"formula": "ZrSe2Cl12", "space_group": "Fdd2", "property": "band gap", "method": {"name": "HSE06, without phonons or spin–orbit coupling, but for the values that name the coupling", "program": "dft", "known_error": "In our tests on crystals of molecules or rare-gas atoms, HSE06's gap was 2 to 4.6 eV narrower than our G₀W₀'s and 3.8 narrower than one measured band gap, though 0.3 above one edge of absorption."}, "notes": ["Coordinates of k are in the reciprocal axes of the conventional cell."], "values": {"band_gap_eV": 4.08, "gap_type": "indirect", "valence_top_at": "Γ", "conduction_bottom_at": "zone-boundary point k = (0.5, 0.5, 0.5)", "least_direct_gap_eV": 4.12, "least_direct_gap_at": "zone-boundary point k = (0.5, 0.5, 0.5)", "band_gap_with_spin_orbit_eV": 4.02}, "structure": {"cell": {"a": 11.595, "b": 12.659, "c": 21.571}, "sites": [["Zr", "8a", 0, 0, 0], ["Se", "16b", 0.0089, 0.2197, 0.5821], ["Cl", "16b", 0.1139, 0.1641, 0.5046], ["Cl", "16b", 0.118, 0.1593, 0.6569], ["Cl", "16b", 0.1187, 0.4065, 0.0801], ["Cl", "16b", 0.1215, 0.1609, 0.9998], ["Cl", "16b", 0.1208, 0.4175, 0.5819], ["Cl", "16b", 0.123, 0.1695, 0.1714]], "relaxed_in": "r²SCAN+rVV10", "starting_structure": "a measured one from the Crystallography Open Database"}, "ground_state": {"method": "r²SCAN+rVV10", "program": "dft", "energy_above_hull_meV_per_atom": 0, "band_gap_eV": 3.21, "magnetic_order": "none"}, "notes_on_the_results": {"notes": ["The gap with spin–orbit coupling is HSE06's, less the 0.06 eV that the coupling takes from the gap in r²SCAN on this structure."]}, "run_times": {"this_property": ["HSE06 single point with band energies (30 atoms, 9 k-points, bands at 6 k-points): 59 s on 32 vCPUs (Intel Xeon).", "r²SCAN single point (30 atoms, 16 k-points): 29 s on 4 vCPUs (Intel Xeon).", "r²SCAN single point (30 atoms, 63 k-points): 24 s on 16 vCPUs (Intel Xeon).", "r²SCAN single point with band energies, 3 runs (30 atoms, 16 k-points): from 21 s (bands at 15 k-points) to 64 s (bands at 42 k-points) on 16 vCPUs (Intel Xeon), summing to 2.1 min.", "r²SCAN+SOC single point with band energies (30 atoms, 16 k-points, with a search for the band edges over many further k-points): 1.9 min on 16 vCPUs (AMD EPYC).", "Together these used 1.7 vCPU-hours.", "Of these, the runs added for a study of the band edges with spin–orbit coupling (methods run: r²SCAN, r²SCAN+SOC) used 72 vCPU-minutes.", "A calculation may also rest on runs that weren't added for it."]}}